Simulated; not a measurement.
{"formula": "Yb2FeC4", "space_group": "Ibam", "property": "Bader charges", "method": {"name": "r²SCAN, with Bader's analysis of the density", "program": "our DFT code", "known_error": "In our tests on over 100 crystals, our DFT code's and VASP's mean charges of an element differed by 0.01 e in the median, and by about 0.3 e at most, in perchlorates, where our DFT code's match a calculation with all the electrons."}, "notes": ["Sites are numbered by element in the order of the structure's list, and are given only where an element's atoms differ by 0.05 e or more.", "A Bader charge is not an oxidation state: in a salt it's usually smaller, and in an alloy it also counts how the atoms share the space.", "Our own script averages the atoms' charges, and gives any maximum of the density on a bond between two like atoms of a non-metal or metalloid to those atoms.", "Electrons between the atoms, as in an electride, count as an atom's unless the density has a maximum there.", "The values leave out spin–orbit coupling.", "The remaining notes are on the crystal's structure and ground state.", "r²SCAN binds trivalent Yb too weakly, by about 0.6 eV for each Yb atom beyond its usual error, and divalent YbCl₂ by 0.4, in our tests against measurement. It also puts Yb's filled 4f levels too high, which narrows the gap of a compound of divalent Yb or closes it. r²SCAN puts the magnetic metals Cr, Fe and Co too low in energy beside many of their compounds, so one that has been made can seem unstable, most of all where that element is among its competing phases.", "r²SCAN can give a metal moments that are too large, or that the real one lacks, and can choose the wrong order."], "caution": "The crystal's structure or ground state is in some doubt; see the notes after the results.", "structure": {"cell": {"a": 7.568, "b": 9.581, "c": 4.97}, "sites": [["Yb", "8j", 0.1589, 0.3561, 0], ["Fe", "4a", 0, 0, 0.25], ["C", "8j", 0.1544, 0.6282, 0], ["C", "8j", 0.1789, 0.0853, 0]], "relaxed_in": "r²SCAN", "starting_structure": "a calculated one from the Materials Project"}, "values": {"mean_charges_e": {"Yb": 1.63, "Fe": 0.73, "C": -1.0}, "charges_of_unlike_sites_e": {"C1": -0.97, "C2": -1.02}, "mean_basin_volumes_Å3": {"Yb": 14.0, "Fe": 11.8, "C": 12.6}}, "ground_state": {"method": "r²SCAN", "program": "our DFT code", "energy_above_hull_meV_per_atom": 26, "magnetic_order": "antiferromagnetic"}, "notes_on_the_results": {"notes": ["The remaining notes are on the crystal's structure and ground state.", "In its magnetic order, a distortion shifts atoms by up to 0.02 Å, which is averaged out in the structure that is given.", "Spin–orbit coupling takes the ground state's density of states at the Fermi level from 0.74 to 1.03 per eV per atom. So large a change may come from a sharp peak, and is then unreliable."]}, "run_times": {"this_property": ["Our DFT code, r²SCAN single point with Bader charges (28 atoms, 280 k-points, spin-polarised): 5.3 min on 16 vCPUs (AMD EPYC)."]}}